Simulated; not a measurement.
{"formula": "YInWO6", "space_group": "P4_2nm", "property": "refractive index and optical absorption", "method": {"name": "r²SCAN by independent particles, moved to HSE06's gap, without excitons, local fields, phonons or spin–orbit coupling", "program": "dft", "known_error": "In our tests on 54 crystals with direct gaps over 1.2 eV, it missed the refractive index measured below the gap by 3% on average, while Abbe numbers were about a quarter too high, and absorption near the edge was often only half the measured."}, "notes": ["If p, d or f levels of W form a band edge, spin–orbit coupling mixes them, which can brighten a weak or forbidden transition, though not one that parity forbids, and can shrink the spread between polarisations.", "The onsets share the error of HSE06's gap. In our tests on 25 oxides of early transition metals to which it gave 2 to 4 eV, HSE06 missed the measured gap, mostly an edge of absorption, by 0.4 eV on average, and was usually too wide.", "The remaining notes are on the crystal's structure and ground state.", "The gap in r²SCAN is typically 20 to 30% too narrow, by our tests."], "values": {"refractive_index_at_long_wavelengths": 2.12, "electronic_permittivity": 4.5, "refractive_index_at_589_nm": 2.19, "refractive_index_at_589_nm_by_polarisation": {"across c": 2.16, "along c": 2.24}, "birefringence_at_long_wavelengths": 0.076, "birefringence_at_589_nm": 0.076, "abbe_number": 23, "onset_of_direct_absorption_at_1_per_μm_eV": 4.27, "onset_above_band_gap_eV": 0.4, "onset_of_direct_absorption_at_10_per_μm_eV": 4.82, "direct_absorption_at_589_nm_per_μm": 0, "efficiency_of_an_ideal_solar_cell_0.5_μm_thick_by_direct_absorption_percent": 0.0}, "structure": {"cell": {"a": 4.895, "c": 9.72}, "sites": [["Y", "2a", 0, 0, 0], ["In", "2a", 0, 0, 0.3306], ["W", "2a", 0, 0, 0.6669], ["O", "4c", 0.1806, 0.1806, 0.514], ["O", "4c", 0.1905, 0.1905, 0.8077], ["O", "4c", 0.2213, 0.2213, 0.1706]], "relaxed_in": "r²SCAN", "starting_structure": "a calculated one from the Alexandria database"}, "ground_state": {"method": "r²SCAN", "program": "dft", "energy_above_hull_meV_per_atom": 68, "magnetic_order": "none"}, "notes_on_the_results": {"notes": ["Every transition is moved up by 1.03 eV, which makes the least direct gap 3.87 eV, as in HSE06. That is also its band gap.", "The transition across r²SCAN's least direct gap, at Γ, is forbidden or nearly so: its Kane energy 2|p|²/m is under 0.01 eV. The first transition at that point whose mean Kane energy is 1 eV or more lies 1.75 eV higher.", "Direct absorption that is under 1 per μm, but can still matter in a thick piece, begins at the least direct gap of 3.87 eV.", "Some polarisation reaches 1 per μm at 4.26 eV, and at 4.55 eV all of them do, a spread of 0.29 eV. By axis, it is first reached at 4.26 eV across c and 4.55 eV along c.", "Up to 11 eV, the mean ε₂, smoothed by 0.1 eV, has peaks of 11 at 5.7 eV and 3.4 at 8.9 eV."]}, "run_times": {"this_property": ["HSE06 single point with band energies (18 atoms, 75 k-points, bands at 6 k-points): 35 s on 16 vCPUs (AMD EPYC).", "r²SCAN single point with independent-particle optics (18 atoms, 64 k-points, 146 bands, k·p interpolation between the k-points): 74 s on 4 vCPUs (AMD EPYC).", "r²SCAN single point with independent-particle optics (18 atoms, 64 k-points, 1 k-point for the optics, 48 empty bands): 17 s on 4 vCPUs (AMD EPYC).", "Together these used 15 vCPU-minutes."]}}